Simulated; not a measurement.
{"formula": "SrSbF5", "space_group": "Pbcm", "property": "vacancy", "of": {"defect": "Sb vacancy", "charge": 0}, "method": {"name": "r²SCAN supercell, relaxed in a fixed cell", "program": "dft", "known_error": "In 25 pure metals the vacancy's energy was 0.3 eV from the measured one on average and up to 1.1 eV off, and five vacancies other than O's in compounds with a gap were 0.2 to 1.1 eV too low; no alloy or metallic compound was checked, and of magnetic compounds only two oxides, whose O vacancies were 0.3 and 0.9 eV too high."}, "notes": ["Only the neutral defect was calculated, though in a crystal with a gap a charged one may cost less.", "The values leave out spin–orbit coupling.", "The remaining notes are on the crystal's structure and ground state.", "The gap of a halide in r²SCAN is typically 25 to 35% too narrow, by our tests."], "caution": "The crystal's structure or ground state is in some doubt; see the notes after the results.", "values": {"formation_energy_with_its_atom_put_in_its_element_eV": null, "element_as": null, "change_of_net_moment_muB": null}, "structure": {"cell": {"a": 4.403, "b": 8.801, "c": 11.179}, "sites": [["Sr", "4c", 0.013, 0.25, 0], ["Sb", "4d", 0.3922, 0.0541, 0.25], ["F", "4d", 0.0764, 0.2146, 0.25], ["F", "8e", 0.0897, 0.5117, 0.6129], ["F", "8e", 0.4743, 0.703, 0.1119]], "relaxed_in": "r²SCAN", "starting_structure": "a measured one from the Crystallography Open Database"}, "ground_state": {"method": "r²SCAN", "program": "dft", "energy_above_hull_meV_per_atom": 0, "magnetic_order": "none"}, "notes_on_the_results": {"notes": ["Its energy isn't settled. Of the 73 atoms over 5.3 Å away, it moves 4 by more than the 0.5 Å that is allowed. The largest such move is F's 0.72 Å, so the supercell may be too small for it, or the crystal unstable. In a supercell of 112 atoms that repeats every 12.5 Å, the calculation gave 5.25 eV for the vacancy, against rhombohedral Sb (space group R-3m). The cell's net moment changed by 1.00 μB. A lone vacancy's energy in this crystal may be very different, so nothing here counts as a value. A learned potential (PET-OMat) gave DFT its first guess. Seven further starting structures for DFT had a new bond between two of the vacancy's anions, or one anion moved into the empty site. Those gave no clearly lower form.", "The remaining notes are on the crystal's structure and ground state.", "Learned potentials relaxed some other structures of this formula and put them higher, and DFT didn't calculate them, so one may still be lower."]}, "run_times": {"this_property": ["The learned potential PET-OMat, relaxations of a supercell with a vacancy (111 atoms, 1 defect position): 2.8 min on 16 vCPUs (AMD EPYC).", "r²SCAN relaxation in a fixed cell, 21 runs (9 k-points): from 82 s (112 atoms, 7 steps) to 7.3 min (111 atoms, 28 steps) on 16 vCPUs (AMD EPYC), summing to 88 min.", "r²SCAN single point, 22 runs (111 atoms, spin-polarised): from 54 s to 3.8 min (both of those: 9 k-points) on 16 vCPUs (AMD EPYC), summing to 42 min.", "r²SCAN single point, 2 runs (28 atoms): 21 s (36 k-points) and 32 s (64 k-points) on 4 vCPUs (AMD EPYC).", "Together these used 35 vCPU-hours.", "Its runs, timed or not, include those on the perfect crystal, but not any shared ones behind its element's energy."]}}